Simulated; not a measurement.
{"formula": "MgZnTeSe", "space_group": "R3m", "property": "electric field gradients and quadrupole couplings", "method": {"name": "r²SCAN+rVV10", "program": "dft", "known_error": "In our tests on 74 crystals, 83 quadrupole couplings of various elements lay typically 10% from the measured ones, and within 25% four times in five, though small ones can be far off."}, "notes": ["The gradients are for atoms at rest. Vzz is the tensor's principal value of largest size. A coupling is the size of eQVzz/h, for the isotope's tabulated quadrupole moment Q (Stone, IAEA, INDC(NDS)-0833, 2021).", "Spin–orbit coupling is left out, which can move the gradients at and beside Te. In our tests it moved some heavy elements' by next to nothing, and Bi's in Bi₂Se₃ by over half.", "The remaining notes are on the crystal's structure and ground state.", "The gap in r²SCAN+rVV10 is typically 20 to 30% too narrow, by our tests.", "With spin–orbit coupling a gap in r²SCAN+rVV10 is usually too narrow, so it needn't be nearer the real one than the gap without."], "values": {"sites": {"Mg": {"Vzz_1e21_V_per_m2": 0.44, "asymmetry": 0.0, "isotope": "25Mg", "quadrupole_coupling_size_MHz": 2.13, "highest_NQR_line_MHz": 0.64}, "Zn": {"Vzz_1e21_V_per_m2": -0.25, "asymmetry": 0.0, "Vzz_axis": "along c (towards a neighbouring Se)", "isotope": "67Zn", "quadrupole_coupling_size_MHz": 0.724, "highest_NQR_line_MHz": 0.217}, "Te": {"Vzz_1e21_V_per_m2": -7.91, "asymmetry": 0.0}, "Se": {"Vzz_1e21_V_per_m2": 5.54, "asymmetry": 0.0}}}, "structure": {"cell": {"a": 4.263, "c": 20.817}, "sites": [["Mg", "3a", 0, 0, 0], ["Zn", "3a", 0, 0, 0.4881], ["Te", "3a", 0, 0, 0.8654], ["Se", "3a", 0, 0, 0.37]], "relaxed_in": "r²SCAN+rVV10", "starting_structure": "a calculated one, made by putting other elements into a structure from the Materials Project or the Crystallography Open Database and relaxing it with the learned potential PET-OMat"}, "ground_state": {"method": "r²SCAN+rVV10", "program": "dft", "energy_above_hull_meV_per_atom": 38, "magnetic_order": "none"}, "run_times": {"this_property": ["r²SCAN+rVV10 single point with electric field gradients (4 atoms, 392 k-points): 10 s on 4 vCPUs (AMD EPYC)."]}}